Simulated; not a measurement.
{"formula": "Ba2CaZn3", "space_group": "Cmmm", "property": "electric field gradients and quadrupole couplings", "method": {"name": "r²SCAN", "program": "dft", "known_error": "In our tests on 74 crystals, 83 quadrupole couplings of various elements lay typically 10% from the measured ones, and within 25% four times in five, though small ones can be far off."}, "notes": ["The gradients are for atoms at rest. Vzz is the tensor's principal value of largest size. A coupling is the size of eQVzz/h, for the isotope's tabulated quadrupole moment Q (Stone, IAEA, INDC(NDS)-0833, 2021). A site's number counts its element's sites in the structure's order."], "caution": "Some of these results are doubtful; see the notes after them.", "structure": {"cell": {"a": 5.587, "b": 16.83, "c": 7.786}, "sites": [["Ba", "2a", 0, 0, 0], ["Ba", "2d", 0, 0, 0.5], ["Ba", "4i", 0, 0.3336, 0], ["Ca", "4j", 0, 0.3332, 0.5], ["Zn", "4l", 0, 0.5, 0.2698], ["Zn", "8n", 0, 0.1741, 0.2926]], "relaxed_in": "r²SCAN", "starting_structure": "a calculated one from the Alexandria database"}, "values": {"sites": {"Ba1": {"Vzz_1e21_V_per_m2": 0.77, "asymmetry": 0.38, "isotope": "137Ba", "quadrupole_coupling_size_MHz": 4.42, "highest_NQR_line_MHz": 2.26}, "Ba2": {"Vzz_1e21_V_per_m2": 7.31, "asymmetry": 0.13, "isotope": "137Ba", "quadrupole_coupling_size_MHz": 41.7, "highest_NQR_line_MHz": 20.9}, "Ba3": {"Vzz_1e21_V_per_m2": -4.66, "asymmetry": 0.06, "isotope": "137Ba", "quadrupole_coupling_size_MHz": 26.6, "highest_NQR_line_MHz": 13.3}, "Ca": {"Vzz_1e21_V_per_m2": 1.12, "asymmetry": 0.37, "isotope": "43Ca", "quadrupole_coupling_size_MHz": 1.11, "highest_NQR_line_MHz": 0.234}, "Zn1": {"Vzz_1e21_V_per_m2": 1.95, "asymmetry": 0.43, "Vzz_axis": "along a", "isotope": "67Zn", "quadrupole_coupling_size_MHz": 5.74, "highest_NQR_line_MHz": 1.67}, "Zn2": {"Vzz_1e21_V_per_m2": 1.76, "asymmetry": 0.66, "Vzz_axis": "at 46° to its shortest bond (to Ca)", "isotope": "67Zn", "quadrupole_coupling_size_MHz": 5.2, "highest_NQR_line_MHz": 1.45}}}, "ground_state": {"method": "r²SCAN", "program": "dft", "energy_above_hull_meV_per_atom": 75, "magnetic_order": "none"}, "notes_on_the_results": {"notes": ["At Ba1, Ba2, Ba3 and Ca, a coarser mesh of k-points may change the gradient by up to a quarter, or by 0.04 × 10²¹ V/m² where it is small."]}, "run_times": {"this_property": ["r²SCAN single point with electric field gradients, 2 runs (12 atoms): 12 s (270 k-points) and 15 s (540 k-points) on 16 vCPUs (AMD EPYC)."]}}